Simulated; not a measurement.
{"formula": "Na3La2NpTe6", "space_group": "C2/m", "property": "magnetic ground state among collinear orders", "method": {"name": "r²SCAN+rVV10", "program": "dft", "known_error": "On compounds of Ce, Yb and the actinides in our tests, it told rightly whether a magnet has a net moment or is an antiferromagnet in 29 of 41, and gave moments to 30 of 43 that have no magnetic order."}, "notes": ["The moments are spins alone, and a site's is that within a sphere whose radius is about 0.4 of its atom's shortest bond.", "The values with spin–orbit coupling rest on a further run, with no atom moved and the spins started along c. All the others leave it out. A small change in an actinide's spin doesn't show that the coupling matters little.", "A partly filled 5f shell has several states in r²SCAN, and a calculation can end in one that is up to 0.1 eV per atom above the lowest, with another gap and another ranking of the magnetic orders.", "The moments on neptunium are the spins alone, without the orbital moment, which opposes the spin and is usually as large or larger. The real moments on neptunium, and their order, may be quite different, or they may vanish.", "With moments on an open 5f shell, the gap in r²SCAN+rVV10 was typically one to two thirds of HSE06's in our tests, both without spin–orbit coupling, which may narrow them.", "With spin–orbit coupling a gap in r²SCAN+rVV10 is usually too narrow, so it needn't be nearer the real one than the gap without."], "caution": "Some of these results are doubtful; see the notes after them.", "values": {"magnetic_order": "antiferromagnetic", "kind_of_order_is_decided_in_this_method": false, "net_moment_μB_per_formula_unit": 0.0, "site_moments_μB": {"Np": [3.85, -3.85]}, "with_spin_orbit": {"sizes_of_spin_moments_μB": {"Np": 3.71}}, "without_it_on_the_same_k_points": {"sizes_of_spin_moments_μB": {"Np": 3.85}}, "list_of_orders": null}, "structure": {"cell": {"a": 7.937, "b": 13.767, "c": 7.856, "beta": 109.73}, "sites": [["Na", "2a", 0, 0, 0], ["Na", "4g", 0, 0.3321, 0], ["La", "4h", 0, 0.1666, 0.5], ["Np", "2d", 0, 0.5, 0.5], ["Te", "4i", 0.2533, 0, 0.7442], ["Te", "8j", 0.2454, 0.3355, 0.7446]], "relaxed_in": "r²SCAN+rVV10", "starting_structure": "a calculated one from the Alexandria database"}, "ground_state": {"method": "r²SCAN+rVV10", "program": "dft", "energy_above_hull_meV_per_atom": 0}, "notes_on_the_results": {"notes": ["The magnetic order is undecided, since the lowest states are too close to rank with confidence. One of them has a net moment of 4.0 μB per formula unit, and the values are for another. Spins are parallel out to 7.86 Å, and opposed in 2/3 of the Np–Np pairs at 7.94 Å and in none at 9.09 Å. The spins form alternating (010) layers, 6.9 Å apart. With its spins parallel, the net moment is 4.00 μB per formula unit, which counts the spin outside the spheres too.", "This is the lowest state found from six collinear starts. With the two compared states relaxed and with the full k-points, this state lies 0.3 meV per Np below parallel spins. The gap depends on the order: in r²SCAN+rVV10 and on the same k-points, another state, with a net moment of 4.0 μB per formula unit, has a gap that is 0.17 eV narrower.", "The runs that ranked the magnetic orders may have filled the f orbitals differently, so the energies of the first, rougher runs aren't listed.", "The ground state's band edges weren't searched for again with spin–orbit coupling, so its gap with that may be too wide.", "A run with spin–orbit coupling can settle in several states, so it was started both afresh and from the saved density of a run without the coupling. The start from the density gives the values with the coupling, since it ended 181 meV per Np atom below the fresh start, which had a gap of 0.76 eV. These starts can't rule out a still lower state. Each run that read the density was on the DFT code, and its time includes a repeat of the run that saved it."]}}